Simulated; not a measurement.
{"formula": "Li4GdOsO6", "space_group": "C2", "property": "Mössbauer parameters", "of": {"nucleus": "155Gd"}, "method": {"name": "r²SCAN", "program": "dft", "known_error": "In our tests its isomer shifts missed 17 measured ones by 0.02 mm/s on average, of a range of 0.7."}, "notes": ["The parameters are for atoms at rest. Velocities are for the γ ray of 86.5 keV. The coupling is eQVzz, for the ground level's tabulated quadrupole moment Q of +1270 mb (Stone, IAEA, INDC(NDS)-0833, 2021).", "The isomer shift is against a source in SmPd₃, from the density at the nucleus by a straight line that is fitted to the measured shifts of 17 sites. Thirteen of those sites are in closely related silicides, and none is in an oxide. In our tests on three metals, Vzz was 0.4 to 1.6 times the measured one.", "Spin–orbit coupling is left out, which can move the gradients at and beside Gd and Os. In our tests it moved some heavy elements' by next to nothing, and Bi's in Bi₂Se₃ by over half.", "The gradients are those of the magnetic state, whose order, uneven filling of the orbitals or slight distortion can give a site a gradient or an asymmetry that the structure's symmetry forbids.", "The remaining notes are on the crystal's structure and ground state.", "With spin–orbit coupling a gap in r²SCAN is usually too narrow, so it needn't be nearer the real one than the gap without.", "The magnetic orders were compared without spin–orbit coupling, which is strong on Os, and can change which is lowest.", "r²SCAN can choose the wrong magnetic order, or give one to a crystal that really has none."], "caution": "The crystal's structure or ground state is in some doubt; see the notes after the results.", "values": {"sites": {"Gd": {"isomer_shift_mm_per_s": 0.44, "quadrupole_coupling_mm_per_s": 6.33, "Vzz_1e21_V_per_m2": 14.4, "asymmetry": 0.11, "Vzz_axis": "at 72° to its shortest bond (to O)"}}}, "structure": {"cell": {"a": 5.332, "b": 9.603, "c": 5.162, "beta": 106.98}, "sites": [["Li", "2a", 0, 0, 0], ["Li", "2a", 0, 0.2711, 0], ["Li", "2a", 0, 0.6744, 0], ["Li", "2b", 0, 0.8041, 0.5], ["Gd", "2b", 0, 0.4706, 0.5], ["Os", "2b", 0, 0.1406, 0.5], ["O", "4c", 0.2062, -0.0065, 0.7357], ["O", "4c", 0.2355, 0.145, 0.2647], ["O", "4c", 0.2229, 0.2864, 0.7349]], "relaxed_in": "r²SCAN", "starting_structure": "a calculated one from the Open Quantum Materials Database"}, "ground_state": {"method": "r²SCAN", "program": "dft", "energy_above_hull_meV_per_atom": 40, "magnetic_order": "antiferromagnetic"}, "notes_on_the_results": {"notes": ["No hyperfine field is given, since in our tests at Eu and Gd its contact part was 3 to 8 times the whole measured field.", "The remaining notes are on the crystal's structure and ground state.", "Without a U, the gap in r²SCAN of a compound with moments on an open d shell can be several times too narrow."]}, "run_times": {"this_property": ["r²SCAN single point with electric field gradients (24 atoms, 144 k-points, spin-polarised): 58 s on 16 vCPUs (Intel Xeon)."]}}